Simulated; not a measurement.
{"formula": "CaRhAlSi2", "space_group": "I-4m2", "property": "electric field gradients and quadrupole couplings", "method": {"name": "r²SCAN", "program": "dft", "known_error": "In our tests on 74 crystals, 83 quadrupole couplings of various elements lay typically 10% from the measured ones, and within 25% four times in five, though small ones can be far off."}, "notes": ["The gradients are for atoms at rest. Vzz is the tensor's principal value of largest size. A coupling is the size of eQVzz/h, for the isotope's tabulated quadrupole moment Q (Stone, IAEA, INDC(NDS)-0833, 2021)."], "caution": "Some of these results are doubtful; see the notes after them.", "values": {"sites": {"Ca": {"Vzz_1e21_V_per_m2": -0.02}, "Rh": {"Vzz_1e21_V_per_m2": -0.96, "asymmetry": 0.0}, "Al": {"Vzz_1e21_V_per_m2": -0.17, "asymmetry": 0.0, "Vzz_axis": "along c", "isotope": "27Al", "quadrupole_coupling_size_MHz": 0.612, "highest_NQR_line_MHz": 0.184}, "Si": {"Vzz_1e21_V_per_m2": 1.2, "asymmetry": 0.68}}}, "structure": {"cell": {"a": 3.992, "c": 10.631}, "sites": [["Ca", "2a", 0, 0, 0], ["Rh", "2c", 0, 0.5, 0.25], ["Al", "2d", 0, 0.5, 0.75], ["Si", "4e", 0, 0, 0.3872]], "relaxed_in": "r²SCAN", "starting_structure": "a calculated one from the Alexandria database"}, "ground_state": {"method": "r²SCAN", "program": "dft", "energy_above_hull_meV_per_atom": 0, "magnetic_order": "none"}, "notes_on_the_results": {"notes": ["By Löwdin's projections, Al's p orbital along the axis of Vzz holds 0.76 electrons, and the two across it 0.73 each on average. These counts move charge from anions to cations, so they compare only between sites with like neighbours, and to about 0.03 electron. In our tests an imbalance of under 0.2 electron followed the gradient poorly.", "At Ca, Rh and Si, a coarser mesh of k-points may change the gradient by up to a quarter, or by 0.04 × 10²¹ V/m² where it is small.", "At Ca the asymmetry comes out as 0.00, and 43Ca's coupling and highest NQR line as 0.022 and 0.005 MHz. Only Vzz is given as a value, and it shows only that the gradient is near zero, since in a metal so small a one may be mostly the k-mesh's noise."]}, "run_times": {"this_property": ["r²SCAN single point with electric field gradients, 2 runs (5 atoms): 15 s (2,048 k-points) and 24 s (4,500 k-points) on 4 vCPUs (AMD EPYC).", "r²SCAN single point (5 atoms, 972 k-points): 9 s on 4 vCPUs (AMD EPYC).", "Together these used 3.2 vCPU-minutes."]}}